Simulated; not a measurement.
{"formula": "BaCaZn2Ga2", "space_group": "P-3m1", "property": "optical response and colour of a metal", "method": {"name": "r²SCAN", "program": "dft", "known_error": "In our tests on 21 metals, its reflectance near 633 nm missed the measured one by 4 percentage points in the median, but by 19 to 28 in copper, TiN and AuAl₂, and in an earlier test by 38 in VN."}, "notes": ["The spectrum is that of independent particles, without local fields or spin–orbit coupling. The free electrons' damping isn't calculated, but taken as 0.1 eV. The transitions between bands are smeared by 0.1 eV, and their lifetimes, which would smooth peaks and dips, are left out.", "A reflectance is a flat surface's at normal incidence, and the colour is that of its mirror reflection in daylight. They and ε are means over polarisations. The film is free-standing and has that mean ε, and the sunlight is AM1.5G. The sphere is far smaller than the wavelength, and a value for a range is a mean over photon energy.", "The lowest plasmon is taken as the first energy at which ε₁ rises through zero with an ε₂ under 2, or under 5 if that zero is sharp. The strongest peak of energy loss can lie far higher. Over 8 eV ε₁ often grazes zero, so the plasmon can be many eV wide, and another zero could have counted. Its energy hasn't been tested against measurement."], "structure": {"cell": {"a": 4.579, "c": 8.003}, "sites": [["Ba", "1a", 0, 0, 0], ["Ca", "1b", 0, 0, 0.5], ["Zn", "2d", "1/3", "2/3", 0.3104], ["Ga", "2d", "1/3", "2/3", 0.6963]], "relaxed_in": "r²SCAN", "starting_structure": "a calculated one from the Alexandria database"}, "values": {"unscreened_plasma_energy_of_free_electrons_eV": 3.58, "least_unscreened_plasma_energy_over_polarisations_eV": 3.23, "polarisation_of_plasmon_and_onset": "across c", "lowest_plasmon_eV": 10.85, "interband_onset_eV": null, "reflectance_percent": {"450 nm": 47, "550 nm": 55, "633 nm": 55, "650 nm": 55}, "permittivity_at_633_nm": {"ε1": -0.3, "ε2": 19}, "interband_ε2": {"0.5 eV": 9.1, "0.75 eV": 16, "1 eV": 31, "1.25 eV": 27, "1.5 eV": 23, "2 eV": 19, "3 eV": 11, "5 eV": 4.9}, "plasmonic_quality_−ε1/ε2_at_633_nm": 0.02, "colour_CIELAB": {"L*": 79, "a*": -2, "b*": 7, "C*": 7}, "sunlight_absorbed_by_an_opaque_piece_percent": 46, "daylight_through_a_10_nm_film_percent": 26, "width_of_hyperbolic_range_eV": 0.0, "absorption_of_a_small_sphere_in_water_um2_per_um3": {"400 to 700 nm": 19, "700 to 1350 nm": 4.9}, "mean_interband_ε2_from_800_to_2500_nm": 22}, "ground_state": {"method": "r²SCAN", "program": "dft", "energy_above_hull_meV_per_atom": 0, "magnetic_order": "none"}, "notes_on_the_results": {"notes": ["The free electrons' plasma energy is 3.58 eV (3.7 across c and 3.2 along c). The plasmon is given for light polarised across c, where the crystal conducts best. That polarisation's ε₁ first rises through zero at 0.63 eV, but with an ε₂ of 18 that is too damped to count as a plasmon. The lowest zero that is sharp, or has little loss, is the plasmon at 10.85 eV. By axis, the lowest plasmons are: none under 8 eV (a zero at 0.63 eV is too damped) across c and 7.28 eV (a zero at 0.64 eV is too damped) along c.", "Up to 8 eV, the mean ε₂ of the transitions between bands has a local peak of 34 at 1.1 eV. For light polarised across c, the ε₂ of the transitions between bands is already over 1 at 0.3 eV, the lowest energy that is looked at, so no onset is given. A clear window, in which it stays under 1 just above the plasmon, is looked for only where the plasmon lies under 5 eV.", "At 633 nm, by axis, ε is −4.8 + 19i across c and 8.6 + 21i along c. Depending on the polarisation, it reflects 58% across c and 50% along c, a contrast of 8 points.", "The absorption of a small sphere of it in water has no strong, clear peak between 0.5 and 5 eV, but rises to 96 μm² per μm³ by 5 eV. The sphere's plasmon needs ε₁ near −3.5 and a small ε₂.", "From 1.17 eV to 2.44 eV, ε₁ is negative for one polarisation and positive for another, and that is the widest of several such stretches. But to count as hyperbolic it has to be larger in size than ε₂ in both, and no such range is 0.05 eV wide. Within that stretch it comes nearest at 2.24 eV, where ε is −6.3 + 13i across c and 8.0 + 20i along c."]}, "run_times": {"this_property": ["r²SCAN single point with independent-particle optics (6 atoms, 450 k-points, 51 empty bands): 8.0 min on 4 vCPUs (AMD EPYC)."]}}